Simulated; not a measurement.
{"property": "XPS core-level shifts at a defect", "host": "rutile GeO₂", "formula": "GeO2", "space_group": "P4_2/mnm", "defect": "As on a site of Ge next to As on a site of Ge", "symbol": "As_Ge–As_Ge(0)", "charge": 0, "series": ["Core-level shifts of As in rutile GeO₂", "Core-level shifts of the host's atoms around a guest on a site of Ge next to As on a site of Ge in rutile GeO₂"], "method": "Every value is calculated by DFT, and not measured, in the plane-wave PAW program VASP 6.6.1. The cell has 144 sites, on a lattice from r²SCAN in our DFT code, with one mean-value k-point, a cutoff of 410 eV, a finer grid for the density than usual and the PAW files As_GW, Ge_d_GW and O. The start is the lowest state of this charge in an earlier search of many sites, shapes and spins, in r²SCAN and HSE06. Its relaxation is in the meta-GGA r²SCAN, as a closed shell. That state's bonds, charges and core levels are used to choose at most three atoms, within 5.5 Å of the defect. On that structure, r²SCAN, the screened hybrid HSE06 and the GGA PBEsol give each one's binding energy as the difference of two total energies (ΔSCF), without and with a whole core hole. Its electron leaves the cell, the valence electrons relax, and the atoms and the other core electrons are held. The hole has no spin, and there is no spin–orbit coupling. Such an energy holds a constant of the PAW file, so only its shift is given, from a reference in the same supercell. Our own code aligns each cell with the perfect one by its far atoms' core levels, and takes out the potential of a charged defect's images, as Kumagai and Oba's point charges (Phys. Rev. B 89, 195205) in the crystal's calculated static permittivity. Bader charges are from critic2, with the smooth valence density summed in the whole density's basins, so they can differ from all-electron ones. The warm-ups start from neutral atoms' density, which in a charged cell draws a harmless warning from VASP's mixer (BRMIX).", "definitions": "A positive shift is to a higher binding energy. It's that between two peaks of one sample, with one Fermi level, in the limit of few defects. A defect that moves the Fermi level also moves all the peaks together, which isn't counted. A charged defect's own potential is counted, with no screening by free carriers or by a nearby defect of the other sign. The initial-state part is from the Kohn–Sham core level in the ground state, and the screening part is the rest, which is negative where the electrons screen the hole better than at the reference. The final state is the one that an SCF with a closed shell reached, and there are no satellites, widths or intensities. Few atoms lie beside a dilute defect, so a shift doesn't show that its peak could be seen. A small v is a vacancy.", "lab_check": "This method missed its lab check, whose mark was a mean miss of 25%. On 36 shifts of a host's atom with one or two known bonds changed, r²SCAN's mean miss was 0.63 eV, or 56% of the measured shifts' mean size (59% in HSE06 and 52% in PBEsol). Of the 34 that were measured at 0.3 eV or more, it gave 33 the right sign and 1 almost no shift, but it gave the smaller shift of Si–H in silicon the wrong sign. All are lines of O, C, Si, Ge or As, so no metal's line was checked, and none was measured at a lone defect in a bulk crystal. They are of the same bond at a surface, at an interface or in a film, where its strain, screening and charge differ. Our shift was too large in 13 of the 14 where our defect was charged (mostly O–H), and too small in 15 of the 22 where it was neutral. On 6 shifts between two forms of a guest, mostly in heavily doped or implanted samples, r²SCAN's mean miss was 2.55 eV (89%), with every sign right. Most of that miss is from two shifts in SiO₂ between forms of opposite charge, which it made about 2.5 times too large.", "known_error": "In our tests in r²SCAN, a cell about twice as large moved 35 shifts at 16 charged defects by a mean 0.02 eV (1.5% of their mean size) and at most 0.08, and 12 shifts at 6 neutral ones by a mean 0.04 eV (6%) and at most 0.15, at a deep defect in silicon. A cutoff of 600 eV with harder PAW files for the light elements moved 20 shifts by a mean 0.01 eV (0.7%). Like atoms' core levels in the perfect cells differ by up to 0.04 eV, and mostly by under 0.01, so a shift of under 0.1 eV means little. Searching 61 defects again, with three times the random moves, found a lower state at 7 of their 183 stable charges (4%).", "notes": ["This PAW file for As freezes the shallow 3d shell that holds the hole, which can put its shifts off, above all beside O or F. "], "lines": [{"line": "As 3d", "atom": "As1", "which": "the defect's own As", "neighbours_in_r²SCAN": "6 O at 1.94 to 2.14 Å", "Bader_charge_in_r²SCAN_e": 1.94, "against": "the line of As_Ge(+1) in the same crystal", "shift_eV": {"r²SCAN": -2.52, "HSE06": -2.47, "PBEsol": -2.26}, "agreement_between_methods": "The three methods agree on the sign. They span 0.26 eV, or 11% of their mean size.", "parts_in_r²SCAN_eV": {"initial_state": -2.77, "screening": 0.25}, "alignment_and_images_included_in_r²SCAN_eV": -0.21, "reference_sites_in_r²SCAN": [{"neighbours": "6 O at 1.83 to 1.86 Å", "Bader_charge_e": 2.79}]}, {"line": "As 3d", "atom": "As2", "which": "the defect's own As", "neighbours_in_r²SCAN": "6 O at 1.77 to 1.89 Å", "Bader_charge_in_r²SCAN_e": 2.79, "against": "the line of As_Ge(+1) in the same crystal", "note": "With the hole the far atoms feel only part of the charge that they do of a hole in the perfect crystal (63% in PBEsol). So some charge may have fallen towards that hole, or another final state may lie close by, and this shift is less sure.", "shift_eV": {"r²SCAN": -0.89, "HSE06": -0.85, "PBEsol": -0.85}, "agreement_between_methods": "The three methods agree on the sign. They span 0.04 eV, or 5% of their mean size.", "parts_in_r²SCAN_eV": {"initial_state": -0.66, "screening": -0.23}, "alignment_and_images_included_in_r²SCAN_eV": -0.21, "reference_sites_in_r²SCAN": [{"neighbours": "6 O at 1.83 to 1.86 Å", "Bader_charge_e": 2.79}]}, {"line": "O 1s", "atom": "O3", "which": "the O whose bonds the defect changes most, or one of several such, which is on or near a site of its own, 1.8 Å from the nearest part of the defect", "neighbours_in_r²SCAN": "2 As at 1.77 to 2.14 Å and 1 Ge at 1.89 Å", "Bader_charge_in_r²SCAN_e": -1.21, "against": "the line of O in the perfect crystal", "shift_eV": {"r²SCAN": -0.47, "HSE06": -0.54, "PBEsol": -0.39}, "agreement_between_methods": "The three methods agree on the sign. They span 0.15 eV, or 32% of their mean size.", "parts_in_r²SCAN_eV": {"initial_state": -0.15, "screening": -0.32}, "alignment_and_images_included_in_r²SCAN_eV": 0.09, "reference_sites_in_r²SCAN": [{"neighbours": "3 Ge at 1.88 to 1.91 Å", "Bader_charge_e": -1.29}]}], "structure_in_r²SCAN": {"shape": "One As lies on a 6-fold site of Ge, with 6 O at 1.94 to 2.14 Å. One As lies on a 6-fold site of Ge, with 6 O at 1.77 to 1.89 Å. Those two atoms are 2.99 Å apart.", "largest_force_eV_per_Å": 0.03, "triplet_above_the_closed_shell_at_this_structure_and_k_point_eV": 1.58, "nearest_and_most_shifted_atoms": {"columns": "atom, x, y and z (Å from the defect's middle), Bader charge (e), and initial-state shift (eV; As 3d, Ge 2p and O 1s) from its own site in the perfect crystal, or for one of the defect's own atoms from its reference", "rows": ["As1 0.000 0.000 1.498 +1.94 -2.77", "As2 0.001 0.000 -1.497 +2.79 -0.66", "O3 -0.882 0.883 -0.236 -1.21 -0.15", "O4 0.883 -0.882 -0.236 -1.21 -0.15", "O5 -0.842 0.843 -2.908 -1.24 +0.46", "O6 0.844 -0.843 -2.908 -1.24 +0.46", "O7 1.335 1.334 -1.482 -1.25 +0.29", "O8 -1.333 -1.334 -1.482 -1.25 +0.29", "O9 -0.880 0.881 2.983 -1.26 -0.16", "O10 0.881 -0.880 2.983 -1.26 -0.16", "O11 -1.425 -1.425 1.427 -1.25 -0.23", "O12 1.426 1.426 1.426 -1.25 -0.23", "Ge13 0.001 0.000 4.353 +2.59 -0.18", "Ge14 0.001 0.000 -4.370 +2.58 +0.13", "O15 -3.019 1.322 1.394 -1.29 +0.09", "O16 -1.321 3.020 1.394 -1.29 +0.09"]}, "references": {"As_Ge(+1)": "One As lies on a 6-fold site of Ge, with 6 O at 1.83 to 1.86 Å."}, "primitive_cell_Å": ["0.0000 0.0000 2.8701", "4.4116 0.0000 0.0000", "0.0000 4.4116 0.0000"], "supercell_matrix": [[3, 0, 2], [-3, 2, 0], [-3, 0, 2]], "nearest_image_Å": 12.3}, "run_times": ["r²SCAN relaxation in VASP, with core levels and a triplet's single point, 2 runs (144 atoms): 695 to 939 s each on 16 vCPUs (AMD EPYC, Intel Xeon).", "r²SCAN relaxation of the perfect cell in VASP, with core levels (144 atoms): 446 s on 16 vCPUs (AMD EPYC).", "r²SCAN single point in VASP, and its Bader charges in critic2, 3 runs (144 atoms): 398 to 471 s each on 16 vCPUs (AMD EPYC, Intel Xeon).", "r²SCAN single points without a core hole and with each, in VASP, from a semilocal warm-up, 3 runs (144 atoms): 425 to 1,258 s each on 16 vCPUs (AMD EPYC, Intel Xeon).", "HSE06 single point without a core hole, in VASP, from a semilocal warm-up, 3 runs (144 atoms): 1,026 to 1,445 s each on 16 vCPUs (AMD EPYC, Intel Xeon).", "HSE06 single point with a core hole, in VASP, from a semilocal warm-up, 5 runs (144 atoms): 1,010 to 1,387 s each on 16 vCPUs (AMD EPYC, Intel Xeon).", "PBEsol single points without a core hole and with each, in VASP, from a semilocal warm-up, 3 runs (144 atoms): 212 to 764 s each on 16 vCPUs (AMD EPYC).", "PBEsol single point without a core hole, in VASP, from a semilocal warm-up (144 atoms): 263 s on 16 vCPUs (AMD EPYC)."]}